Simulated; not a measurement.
{"formula": "Sc3Ru2Zn", "space_group": "P4/mmm", "property": "Mössbauer parameters", "of": {"nucleus": "99Ru"}, "method": {"name": "r²SCAN", "program": "dft", "known_error": "In our tests its isomer shifts missed 11 measured ones by 0.06 mm/s on average, of a range of 1.9."}, "notes": ["The parameters are for atoms at rest. Velocities are for the γ ray of 89.4 keV. The coupling is eQVzz, for the excited level's tabulated quadrupole moment Q of +231 mb (Stone, IAEA, INDC(NDS)-0833, 2021).", "The isomer shift is against Ru metal, from the density at the nucleus by a straight line that is fitted to the measured shifts of 11 sites. Four of those are complex ions, which we calculated in salts of our own choice. We haven't compared this nucleus's calculated couplings with measured ones."], "values": {"sites": {"Ru": {"isomer_shift_mm_per_s": -0.07, "quadrupole_coupling_mm_per_s": 0.21, "Vzz_1e21_V_per_m2": 2.68, "asymmetry": 0, "Vzz_axis": "along c"}}}, "structure": {"cell": {"a": 3.243, "c": 9.749}, "sites": [["Sc", "1a", 0, 0, 0], ["Sc", "2g", 0, 0, 0.3168], ["Ru", "2h", 0.5, 0.5, 0.1666], ["Zn", "1d", 0.5, 0.5, 0.5]], "relaxed_in": "r²SCAN", "starting_structure": "a calculated one, made by putting other elements into a structure from the Materials Project or the Crystallography Open Database and relaxing it with the learned potential PET-OMat"}, "ground_state": {"method": "r²SCAN", "program": "dft", "energy_above_hull_meV_per_atom": 1, "magnetic_order": "none"}, "notes_on_the_results": {"notes": ["By Löwdin's projections, Ru's d orbitals hold 7.61 electrons, and dxy + dx²−y² − (dxz + dyz)/2 − dz² is −0.02, with z along the axis of Vzz. These counts move charge from anions to cations, so they compare only between sites with like neighbours, and to about 0.03 electron. A positive imbalance makes Vzz more positive, but uneven p orbitals, which aren't counted, often outweigh it."]}, "run_times": {"this_property": ["r²SCAN single point with electric field gradients (6 atoms, 3,888 k-points): 14 s on 16 vCPUs (AMD EPYC).", "r²SCAN single point with electric field gradients (6 atoms, 1,800 k-points): 20 s on 4 vCPUs (AMD EPYC).", "r²SCAN single point (6 atoms, 864 k-points): 12 s on 4 vCPUs (AMD EPYC).", "Together these used 5.9 vCPU-minutes."]}}